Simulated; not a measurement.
{"material": "amorphous SiO₂/largely crystalline HfO₂ with an oxide layer of Ca", "family": "dipole layers between amorphous silica and largely crystalline hafnia", "design": {"dopant": "Ca", "codopant": null, "share": 50}, "added_cations_1e14_per_cm2": {"Ca": 7.26}, "method": "Learned potentials made this structure. NEP89 quenched the two films, and PET-MAD relaxed them, and then, with every mass set to 25 u, melted the middle of the stack at 5000 K, held it at 3200 K for 4.5 ps, cooled it to 1400 K in 9 ps and then to 100 K, and relaxed it. r²SCAN at 500 eV (PAW, Γ point, dipole correction) then relaxed it for up to 12 steps, towards 0.12 eV/Å. Atoms tagged 0 stayed where the potentials put them, and those tagged 2 moved as one body. The undoped stacks' and crystalline oxides' values were calculated beforehand in the DFT code, with the same PAW files. A threshold shift is the vacuum step of a blank, which is the same stack with a layer of HfO₂, less this stack's.", "check_against_measurements": "This method missed its check: for six elements, differences between mean shifts were 0.32 V off, where 0.25 was allowed and predicting no change gives 0.44. That supports a large change's direction, and not its size. The other quantities are unchecked. No measured shift was compared for Ca.", "limits": "There is no silicon channel, gate metal or fixed charge, and the layer was put at the interface by hand. The potentials have no explicit long-range electrostatics. PET-MAD's energies favour large dipoles more than r²SCAN's do, so it probably exaggerates differences between layers. The slab's free faces can set its gap. The melt's height is fixed by an assumed volume for each oxide, which the added thickness mostly repeats.", "note": "This is one small glass. Its step scatters from glass to glass by 0.6 to 1.2 V, depending on the layer, so only the mean of many is a prediction. A state's shares are as the DFT code divides it among the atoms, and another division would give other shares.", "zero_of_the_shifts": "The blank only adds HfO₂ to HfO₂, which should shift nothing, yet its vacuum step lies 0.26 ± 0.05 V from that of the stack with no layer, for an unknown cause. So the zero of these shifts is unsure by about that much, and those from the blank were mostly more negative than the measured ones.", "threshold_shift_of_all_cells_V": {"mean": -0.842, "standard_error": 0.079, "cells": 128, "mean_from_the_stack_with_no_layer": -0.578}, "r2SCAN": {"vacuum_step_hafnia_less_silica_eV": -2.546, "slab_gap_eV": 2.603, "highest_filled_state_shares": {"O": 0.94, "Si": 0.04, "Hf": 0.0, "Ca": 0.02}, "lowest_empty_state_shares": {"O": 0.4, "Si": 0.0, "Hf": 0.6, "Ca": 0.01}, "threshold_shift_V": 0.16, "largest_force_left_eV_per_angstrom": 0.105, "dopants": {"Ca": {"effective_coordination_number": 4.53, "oxygen_bond_angstrom": 2.337, "share_of_its_oxygens_on_Si": 0.68, "share_of_its_oxygens_on_Hf": 0.48}}, "Si_O_Si_bridges": 38, "oxygens_on_one_Si": 20, "O_O_bonds": 0}, "structure_from_the_learned_potentials": {"cell_angstrom": [10.5, 10.5, 29.0], "elements": "O Si Si Si O O O Si O O O Si Si O Si O Si Si Si O Si O O Si O O O Si Si O O O O O Si O O Si O O Si O O O O Si O O Si O O O O Si O Si O O O Si Si O O Si O O O O O O O O Hf O O Hf O O O O Hf O O Hf Hf O Hf O O O Hf O Hf O O O O O Hf O Hf O O O Hf O O Hf O O Hf Hf O O Hf O O O O Hf Hf O O O O Hf O Hf O O Hf O O O Hf O O O Hf O Hf O O Hf Ca Ca Ca Ca Ca O O O Ca Ca O Ca O O O O", "tags": "1110001111100100011011100101100111000101100000110010101100000111001000012121221112122112221111122121211122121111212222112211112222121122222211211111111111111111", "positions_angstrom": [[4.227, 1.722, 13.608], [3.653, 4.36, 11.656], [7.473, 8.346, 10.292], [1.159, 3.825, 6.214], [6.919, 7.622, 6.23], [6.469, 1.469, 6.451], [2.788, 2.997, 11.901], [4.596, 0.909, 14.978], [1.853, 2.666, 17.511], [8.334, 9.654, 10.79], [3.879, 0.398, 11.457], [8.874, 3.632, 6.54], [10.361, 4.846, 8.715], [8.244, 4.337, 15.338], [3.841, 4.795, 6.018], [1.033, 4.197, 7.801], [7.846, 0.888, 7.129], [8.33, 0.699, 10.231], [3.276, 9.739, 10.429], [4.77, 3.497, 5.619], [7.184, 3.176, 15.82], [9.978, 0.968, 10.26], [6.47, 6.157, 14.395], [8.081, 8.376, 7.114], [1.217, 0.791, 8.451], [9.871, 4.248, 13.093], [1.856, 8.238, 7.632], [9.772, 4.38, 14.682], [0.544, 10.439, 9.593], [8.982, 2.022, 6.833], [10.392, 9.069, 9.083], [4.889, 4.643, 12.684], [5.984, 8.721, 10.845], [4.217, 4.161, 10.112], [2.26, 1.358, 7.348], [3.602, 4.779, 7.617], [3.718, 9.927, 8.841], [3.042, 1.446, 12.509], [2.317, 4.683, 5.426], [1.561, 1.003, 12.893], [2.658, 9.552, 16.222], [7.567, 8.204, 8.673], [1.594, 2.268, 6.199], [10.159, 4.002, 5.588], [4.715, 6.122, 5.696], [6.066, 3.047, 6.502], [3.152, 7.694, 13.513], [7.634, 1.626, 11.284], [0.318, 7.854, 8.107], [0.245, 6.421, 8.881], [3.31, 8.16, 10.904], [8.157, 9.908, 6.572], [1.424, 8.77, 15.529], [4.162, 3.597, 8.559], [1.688, 10.063, 10.632], [5.265, 5.004, 14.308], [7.372, 3.883, 5.978], [3.384, 2.216, 8.16], [7.768, 0.681, 8.714], [3.17, 9.232, 7.465], [5.41, 7.195, 6.706], [3.99, 5.615, 15.045], [7.894, 6.938, 10.927], [2.467, 7.337, 12.124], [5.585, 6.609, 8.221], [2.811, 0.039, 6.572], [10.334, 4.286, 10.207], [9.612, 7.793, 6.986], [8.996, 4.578, 7.862], [4.389, 8.449, 6.774], [5.712, 3.369, 8.074], [7.01, 3.306, 17.486], [4.19, 10.404, 23.146], [4.356, 3.313, 18.921], [5.662, 10.405, 21.761], [2.776, 10.07, 19.477], [2.897, 8.661, 23.518], [8.182, 6.903, 21.567], [5.89, 7.024, 18.392], [6.975, 8.802, 19.856], [10.494, 9.032, 17.232], [8.186, 3.404, 21.568], [2.772, 5.733, 11.645], [4.19, 3.404, 23.149], [6.774, 5.157, 22.052], [1.39, 8.582, 19.962], [2.439, 3.262, 19.257], [5.657, 6.905, 21.759], [0.091, 1.654, 23.569], [0.09, 8.655, 23.571], [7.878, 10.132, 15.496], [9.156, 8.362, 15.944], [8.225, 3.765, 19.304], [6.958, 0.005, 17.779], [1.87, 1.501, 19.967], [2.937, 10.405, 21.56], [5.338, 8.653, 23.574], [7.735, 1.711, 15.509], [9.442, 3.404, 23.149], [3.951, 8.657, 16.587], [1.524, 5.159, 22.047], [8.366, 9.834, 13.693], [9.367, 8.136, 18.896], [1.812, 5.2, 19.806], [1.527, 1.656, 22.045], [0.406, 6.907, 21.756], [6.773, 5.127, 19.974], [6.777, 1.654, 22.054], [3.995, 8.495, 19.362], [8.095, 5.947, 17.508], [5.495, 8.903, 17.996], [7.72, 6.848, 19.266], [5.662, 3.405, 21.762], [9.642, 2.874, 18.353], [1.526, 8.657, 22.044], [0.411, 10.406, 21.755], [0.089, 5.156, 23.571], [5.335, 5.156, 23.575], [5.883, 3.648, 14.963], [5.574, 1.91, 18.192], [9.44, 6.905, 23.148], [8.188, 10.398, 21.568], [3.136, 0.225, 15.253], [10.032, 0.21, 15.908], [7.17, 1.77, 19.785], [8.18, 10.432, 19.39], [2.935, 3.407, 21.564], [9.445, 10.402, 23.148], [8.148, 5.157, 23.522], [8.151, 1.657, 23.523], [8.052, 6.644, 15.74], [2.895, 5.16, 23.518], [10.041, 5.958, 15.061], [9.857, 0.169, 18.422], [6.776, 8.655, 22.052], [2.93, 6.914, 21.562], [0.41, 3.407, 21.756], [2.898, 1.657, 23.517], [4.187, 6.906, 23.147], [5.339, 1.654, 23.574], [0.456, 6.783, 19.373], [0.988, 7.162, 17.555], [8.148, 8.654, 23.525], [0.125, 1.914, 16.961], [4.267, 6.317, 19.72], [0.242, 9.661, 13.668], [1.893, 6.513, 15.344], [5.032, 7.934, 14.673], [6.538, 10.49, 12.353], [0.885, 7.592, 12.231], [4.985, 1.682, 16.328], [1.898, 10.121, 17.571], [9.801, 6.07, 11.576], [0.14, 2.688, 11.758], [6.729, 8.354, 16.182], [5.288, 6.612, 10.254], [4.497, 0.33, 18.733], [9.41, 5.435, 19.646], [0.076, 3.22, 15.461], [5.746, 10.321, 14.587]]}, "structure_after_r2SCAN": {"cell_angstrom": [10.5, 10.5, 29.0], "elements": "O Si Si Si O O O Si O O O Si Si O Si O Si Si Si O Si O O Si O O O Si Si O O O O O Si O O Si O O Si O O O O Si O O Si O O O O Si O Si O O O Si Si O O Si O O O O O O O O Hf O O Hf O O O O Hf O O Hf Hf O Hf O O O Hf O Hf O O O O O Hf O Hf O O O Hf O O Hf O O Hf Hf O O Hf O O O O Hf Hf O O O O Hf O Hf O O Hf O O O Hf O O O Hf O Hf O O Hf Ca Ca Ca Ca Ca O O O Ca Ca O Ca O O O O", "tags": "1110001111100100011011100101100111000101100000110010101100000111001000012121221112122112221111122121211122121111212222112211112222121122222211211111111111111111", "positions_angstrom": [[4.076, 1.632, 13.605], [3.545, 4.235, 11.607], [7.379, 8.333, 10.271], [1.159, 3.825, 6.214], [6.919, 7.622, 6.23], [6.469, 1.469, 6.451], [2.701, 2.847, 11.788], [4.459, 0.701, 14.886], [1.738, 2.275, 17.316], [8.255, 9.621, 10.785], [3.854, 0.256, 11.495], [8.874, 3.632, 6.54], [10.361, 4.846, 8.715], [8.124, 4.11, 15.248], [3.841, 4.795, 6.018], [1.033, 4.197, 7.801], [7.846, 0.888, 7.129], [8.316, 0.664, 10.229], [3.281, 9.627, 10.408], [4.77, 3.497, 5.619], [7.077, 2.948, 15.753], [9.966, 0.898, 10.275], [6.34, 5.926, 14.247], [8.081, 8.376, 7.114], [1.217, 0.791, 8.451], [9.665, 4.058, 12.957], [1.856, 8.238, 7.632], [9.618, 4.198, 14.538], [0.559, 10.42, 9.583], [8.982, 2.022, 6.833], [10.392, 9.069, 9.083], [4.758, 4.444, 12.659], [5.87, 8.713, 10.773], [4.196, 4.126, 10.104], [2.26, 1.358, 7.348], [3.602, 4.779, 7.617], [3.718, 9.927, 8.841], [2.944, 1.32, 12.465], [2.317, 4.683, 5.426], [1.459, 0.893, 12.84], [2.535, 9.254, 16.03], [7.567, 8.204, 8.673], [1.594, 2.268, 6.199], [10.159, 4.002, 5.588], [4.715, 6.122, 5.696], [6.066, 3.047, 6.502], [3.028, 7.504, 13.408], [7.625, 1.594, 11.282], [0.318, 7.854, 8.107], [0.245, 6.421, 8.881], [3.234, 8.025, 10.828], [8.157, 9.908, 6.572], [1.28, 8.503, 15.346], [4.162, 3.597, 8.559], [1.7, 9.998, 10.606], [5.138, 4.782, 14.262], [7.372, 3.883, 5.978], [3.384, 2.216, 8.16], [7.768, 0.681, 8.714], [3.17, 9.232, 7.465], [5.41, 7.195, 6.706], [3.876, 5.399, 15.007], [7.722, 6.908, 10.93], [2.343, 7.195, 12.007], [5.585, 6.609, 8.221], [2.811, 0.039, 6.572], [10.309, 4.272, 10.196], [9.612, 7.793, 6.986], [8.996, 4.578, 7.862], [4.389, 8.449, 6.774], [5.712, 3.369, 8.074], [6.893, 3.009, 17.415], [4.064, 9.979, 22.964], [4.199, 2.923, 18.804], [5.536, 9.98, 21.58], [2.67, 9.671, 19.297], [2.771, 8.237, 23.337], [8.056, 6.479, 21.385], [5.763, 6.642, 18.175], [6.813, 8.394, 19.684], [10.388, 8.733, 17.074], [8.059, 2.98, 21.386], [2.624, 5.575, 11.599], [4.064, 2.98, 22.967], [6.648, 4.733, 21.871], [1.27, 8.189, 19.788], [2.274, 2.86, 19.076], [5.531, 6.481, 21.577], [-0.035, 1.23, 23.388], [-0.036, 8.231, 23.39], [7.75, 9.901, 15.379], [8.996, 8.152, 15.83], [8.126, 3.361, 19.194], [6.856, -0.358, 17.612], [1.739, 1.092, 19.791], [2.81, 9.981, 21.379], [5.212, 8.229, 23.392], [7.68, 1.502, 15.432], [9.316, 2.98, 22.968], [3.829, 8.352, 16.372], [1.397, 4.734, 21.865], [8.216, 9.611, 13.579], [9.231, 7.818, 18.786], [1.648, 4.797, 19.614], [1.401, 1.232, 21.864], [0.28, 6.483, 21.574], [6.651, 4.729, 19.788], [6.651, 1.23, 21.872], [3.844, 8.072, 19.126], [8.019, 5.735, 17.298], [5.367, 8.53, 17.796], [7.58, 6.468, 19.08], [5.536, 2.981, 21.58], [9.547, 2.54, 18.196], [1.4, 8.232, 21.863], [0.285, 9.982, 21.574], [-0.038, 4.732, 23.39], [5.209, 4.731, 23.393], [5.757, 3.44, 14.946], [5.463, 1.555, 18.107], [9.314, 6.481, 22.967], [8.062, 9.974, 21.387], [3.021, -0.037, 15.11], [9.947, -0.042, 15.717], [7.061, 1.345, 19.641], [8.076, 9.987, 19.21], [2.808, 2.982, 21.383], [9.318, 9.978, 22.966], [8.022, 4.733, 23.341], [8.025, 1.232, 23.342], [7.918, 6.435, 15.55], [2.768, 4.736, 23.336], [9.876, 5.792, 14.845], [9.732, -0.169, 18.244], [6.649, 8.231, 21.87], [2.804, 6.49, 21.381], [0.283, 2.983, 21.575], [2.772, 1.233, 23.336], [4.061, 6.482, 22.965], [5.212, 1.23, 23.393], [0.312, 6.417, 19.176], [0.838, 6.827, 17.37], [8.022, 8.23, 23.343], [-0.025, 1.673, 16.713], [4.151, 5.894, 19.486], [0.111, 9.499, 13.483], [1.788, 6.272, 15.172], [4.946, 7.759, 14.432], [6.432, 10.468, 12.262], [0.767, 7.479, 12.1], [4.865, 1.415, 16.256], [1.807, 9.768, 17.414], [9.616, 5.962, 11.57], [0.125, 2.612, 11.667], [6.575, 8.088, 15.993], [5.309, 6.495, 10.244], [4.41, -0.061, 18.594], [9.264, 5.062, 19.451], [-0.002, 3.093, 15.316], [5.631, 10.154, 14.462]]}, "run_times": ["melt and quench of 2 cells with the learned potential PET-MAD, 64 runs (160 atoms): 2,224 to 5,007 s each on 4 vCPUs (AMD EPYC, Intel Xeon).", "r²SCAN relaxation, 128 runs (160 atoms): 94 to 841 s each on 16 vCPUs (AMD EPYC, Intel Xeon).", "HSE06 single point, 4 runs (160 atoms): 440 to 697 s each on 16 vCPUs (AMD EPYC, Intel Xeon)."]}